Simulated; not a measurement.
{"fragment": "SiH2I2", "formula": "SiH2I2", "face": "PtSi(011)", "about": "Part of a network of reactions for the thermal atomic layer deposition of PtSi on itself. The slab was cut from the crystal at rev-vdW-DF2's lattice (a = 5.657, b = 3.626, c = 5.967 Å), and is 8.2 Å thick, with its lowest 50% of atoms held and Si outermost. In rev-vdW-DF2 it had the lowest surface energy of 37 endings of 9 low-index faces that aren't polar, each in its smallest cell, at chemical potentials midway between those of the film's equilibria with its two neighbouring solids. In rev-vdW-DF2's tests of this slab with Cl, CO and an adatom, a finer k-mesh than the energies' moved an energy of adsorption by up to 0.02 eV (1.4%), and more held layers by 0.11 eV (9.7%), where the percentages are of those energies' mean size.", "method": "Plane-wave PAW DFT. rev-vdW-DF2 made the structures and vibrations, from starts that learned potentials proposed, and r²SCAN+rVV10, optB88-vdW and RPBE are single points on those structures. optB88-vdW is close kin to rev-vdW-DF2, so their agreement shows little, and RPBE has no dispersion, so it binds large fragments too weakly. A star marks what is adsorbed. Each fragment is alone in its cell on a clean face, where a film that grows is crowded and rough. Energies are electronic, with no zero-point energy unless they say so. The slab is Pt48Si48, with its lowest 48 atoms held, in a cell of 1.58 nm² by 25 Å, with a dipole correction. Its k-mesh is 2×2 shifted for structures and 2×2 shifted for energies, which are extrapolated from a Gaussian smearing of 0.2 eV. Each energy had a search for lower electronic states. rev-vdW-DF2's also tested for a magnet, and the other methods have spin only where it found one. Free molecules and solids were relaxed in rev-vdW-DF2 too, in cells and meshes of their own, and each method has one cutoff for them and the slab. Atoms count as bonded within 1.22 times the sum of their covalent radii plus 0.1 Å, and hollows of different stacking aren't told apart. Wavenumbers are with the slab held still, so by the reduced mass the stretch of a bond to one of its atoms is too low, by up to about half where that atom is much the lighter.", "search": "The learned potential PET-MAD relaxed 112 starts, which were made by bringing the free molecule down onto the face, so a form that lies behind a barrier isn't among them. It then tried 64 changes to the lowest. Another learned potential relaxed 144 more starts. DFT relaxed 5 of the proposed structures.", "known_errors": ["Against 9 binding energies of H, O and small molecules on Ru, Rh and Ir, derived from measurements, the mean absolute error was 0.33 eV (29% of the mean size) in rev-vdW-DF2, 0.49 (43%) in r²SCAN+rVV10, 0.33 (29%) in optB88-vdW and 0.29 (25%) in RPBE. In rev-vdW-DF2, all of them were too strong. RPBE's error is mostly that of NH₃ and two alkanes, which it binds too weakly or not at all. In rev-vdW-DF2, 7 differences between them of over 0.2 eV (0.61 on average) were 25% off, and 100% had the right sign. So rev-vdW-DF2 missed our pass mark (0.2 eV and 25%, with differences under 50% off and 85% right in sign). Trends between faces are barely tested. No measured case had a halogen, a precursor or a large ligand, or was on Mo or a compound.", "A random 75 early fragments were searched again, about three times as hard and from another seed. In rev-vdW-DF2 that found a state over 0.1 eV lower (3% of a mean formation energy) in 6 of them, by at most 0.8 eV. The larger ones among them had had about 50 to 65 starts on PET-MAD, where later ones have 112."], "adsorption_energy_eV": {"reaction": "SiH2I2(g) → SiH2I2*", "rev-vdW-DF2": -0.58, "r²SCAN+rVV10": -0.65, "optB88-vdW": -0.67, "RPBE": 0.29, "range": "0.96 eV, 175% of their mean size (0.09 eV without RPBE)", "signs": "differ, but only by RPBE's"}, "formation_energy_eV": {"reaction": "2 HI(g) + SiH4(g) → SiH2I2* + 2 H2(g)", "rev-vdW-DF2": -1.91, "r²SCAN+rVV10": -2.05, "optB88-vdW": -2.03, "RPBE": -0.94, "range": "1.11 eV, 64% of their mean size (0.14 eV without RPBE)", "signs": "agree"}, "desorption": {"about": "Whole, by detailed balance with an ideal gas, assuming that every collision sticks with no barrier, on 15 sites a nm². It may react sooner. The adsorbate's atoms vibrate harmonically on a rigid slab, with imaginary modes and those under 50 cm⁻¹ raised to that, which understates the entropy of what is loosely bound.", "°C": [200, 300, 400], "rev-vdW-DF2_zero_point_change_on_adsorbing_eV": 0.01, "free_energy_of_adsorption_at_10_Pa_eV": {"rev-vdW-DF2": [0.71, 0.96, 1.21], "r²SCAN+rVV10": [0.64, 0.89, 1.15], "optB88-vdW": [0.62, 0.87, 1.12]}, "log10_rate_constant_per_s": {"rev-vdW-DF2": [11.2, 12.1, 12.7], "r²SCAN+rVV10": [10.5, 11.5, 12.2], "optB88-vdW": [10.3, 11.3, 12.0], "range": [0.9, 0.8, 0.7]}, "unbound_at_this_structure_or_too_weakly_bound_for_a_rate_in": ["RPBE"]}, "in_rev-vdW-DF2": {"bonded": "I to 1 Si", "bonds_to_the_slab_Å": {"I5–Si(s)": [3.12]}, "own_bonds_Å": {"I1–Si2": 2.44, "Si2–H3": 1.49, "Si2–H4": 1.49, "Si2–I5": 2.5}, "bader_charge_e": 0.1, "bader_charges_e": {"I1": -0.49, "Si2": 2.24, "H3": -0.62, "H4": -0.61, "I5": -0.42}, "work_function_eV": {"clean": 5.07, "with_it": 4.65}, "largest_move_of_a_slab_atom_Å": 0.12, "wavenumbers_cm-1": "13 16 21 25 35 76 85 296 361 461 617 716 861 2127 2189", "poses_and_their_eV_above_it_on_the_structures_mesh": [["I to 1 Si", 0.0], ["no bond to the slab", 0.03], ["I to 1 Si", 0.03]], "structure_Å": "I1 0.00 0.00 2.92; Si2 0.55 2.38 2.88; H3 1.34 2.72 4.09; H4 1.21 2.73 1.59; I5 -1.51 3.78 3.00; Si(s) -1.65 3.87 -0.12"}, "run_times": ["a search for a fragment's poses with the learned potential PET-MAD (101 atoms): 768 s on 16 vCPUs (AMD EPYC).", "relaxations with a learned potential, and not DFT (101 atoms): 18 s on one shared H100.", "rev-vdW-DF2 relaxation of a slab, 6 runs (96 to 101 atoms): 43 to 1,326 s each on 16 vCPUs (AMD EPYC, Intel Xeon).", "rev-vdW-DF2 single point on a slab, with a search for lower electronic states, 3 runs (96 to 101 atoms): 25 to 295 s each on 16 vCPUs (AMD EPYC).", "r²SCAN+rVV10 single point on a slab, with a search for lower electronic states, 2 runs (96 to 101 atoms): 137 to 229 s each on 16 vCPUs (AMD EPYC, Intel Xeon).", "optB88-vdW single point on a slab, with a search for lower electronic states, 2 runs (96 to 101 atoms): 42 to 59 s each on 16 vCPUs (AMD EPYC, Intel Xeon).", "RPBE single point on a slab, with a search for lower electronic states, 2 runs (96 to 101 atoms): 25 to 34 s each on 16 vCPUs (AMD EPYC).", "rev-vdW-DF2 force constants of an adsorbate by finite differences in the DFT code (101 atoms): 717 s on 16 vCPUs (AMD EPYC)."]}